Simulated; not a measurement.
{"formula": "Li2CoSi2O6", "space_group": "Fdd2", "property": "refractive index and optical absorption", "method": {"name": "r²SCAN+U by independent particles, moved to HSE06's gap, without excitons, local fields, phonons or spin–orbit coupling", "program": "dft", "known_error": "We have no test on magnets, and in our tests on 54 other crystals with direct gaps over 1.2 eV, it missed the refractive index measured below the gap by 3% on average."}, "notes": ["In a magnet one shift for all transitions is crude, and those within an ion's own shell, which colour many such crystals, are missing.", "The onsets share the error of HSE06's gap. In our tests on 44 magnetic insulators of 3d metals, HSE06 missed the measured gap, mostly an edge of absorption, by 0.7 eV on average, and was usually too wide.", "The remaining notes are on the crystal's structure and ground state.", "In our tests on oxides, the gap in r²SCAN with a U missed measured ones by 0.5 eV on average, and was about as often too wide as too narrow.", "r²SCAN+U can choose the wrong magnetic order, or give one to a crystal that really has none."], "caution": "The crystal's structure or ground state is in some doubt; see the notes after the results.", "structure": {"cell": {"a": 7.211, "b": 19.175, "c": 7.156}, "sites": [["Li", "16b", 0.0194, 0.1668, 0], ["Co", "8a", 0, 0, 0.0025], ["Si", "16b", 0.0654, 0.3321, 0.9312], ["O", "16b", 0.0226, 0.2436, 0.3986], ["O", "16b", 0.0249, 0.0843, 0.8396], ["O", "16b", 0.1034, 0.1118, 0.48]], "relaxed_in": "r²SCAN+U (U = 2.3 eV on Co)", "starting_structure": "a calculated one from the Materials Project"}, "values": {"refractive_index_at_long_wavelengths": 1.62, "electronic_permittivity": 2.61, "refractive_index_at_589_nm": 1.63, "refractive_index_at_589_nm_by_polarisation": {"along a": 1.64, "along b": 1.62, "along c": 1.63}, "birefringence_at_long_wavelengths": 0.016, "birefringence_at_589_nm": 0.018, "abbe_number": 59, "onset_of_direct_absorption_at_1_per_μm_eV": 5.14, "onset_above_band_gap_eV": 0.02, "onset_of_direct_absorption_at_10_per_μm_eV": 7.03, "direct_absorption_at_589_nm_per_μm": 0, "efficiency_of_an_ideal_solar_cell_0.5_μm_thick_by_direct_absorption_percent": 0.0}, "ground_state": {"method": "r²SCAN+U", "program": "dft", "energy_above_hull_meV_per_atom": 11, "magnetic_order": "antiferromagnetic"}, "notes_on_the_results": {"notes": ["Every transition is moved up by 1.04 eV, which makes the least direct gap 5.13 eV, as in HSE06. That is also its band gap.", "The transition across r²SCAN+U's least direct gap is forbidden or nearly so: its Kane energy 2|p|²/m is under 0.01 eV. No transition at that point up to 3.0 eV higher has a mean Kane energy of 1 eV.", "Some polarisation reaches 1 per μm at 5.13 eV, and at 5.36 eV all of them do, a spread of 0.23 eV. By axis, it is first reached at 5.13 eV along a, 5.16 eV along b and 5.26 eV along c. In between, the strongest absorption falls back to 1.9 per μm, at 5.27 eV.", "The remaining notes are on the crystal's structure and ground state.", "Learned potentials relaxed some other structures of this formula and put them higher, and DFT didn't calculate them, so one may still be lower."]}, "run_times": {"this_property": ["HSE06 single point with band energies (44 atoms, 15 k-points, bands at 7 k-points, spin-polarised): 2.4 min on 16 vCPUs (Intel Xeon).", "r²SCAN+U single point with independent-particle optics (44 atoms, 72 k-points, 269 bands, k·p interpolation between the k-points, spin-polarised): 5.6 min on 16 vCPUs (Intel Xeon).", "r²SCAN+U single point with independent-particle optics (44 atoms, 72 k-points, 1 k-point for the optics, 90 empty bands, spin-polarised): 2.4 min on 16 vCPUs (Intel Xeon).", "Together these used 2.8 vCPU-hours."]}}